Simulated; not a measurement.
{"formula": "Ba4Zn3Si", "space_group": "Pmm2", "property": "Bader charges", "method": {"name": "r²SCAN, with Bader's analysis of the density", "program": "our DFT code", "known_error": "In our tests on over 100 crystals, our DFT code's and VASP's mean charges of an element differed by 0.01 e in the median, and by about 0.3 e at most, in perchlorates, where our DFT code's match a calculation with all the electrons."}, "notes": ["Sites are numbered by element in the order of the structure's list, and are given only where an element's atoms differ by 0.05 e or more.", "A Bader charge is not an oxidation state: in a salt it's usually smaller, and in an alloy it also counts how the atoms share the space.", "Our own script averages the atoms' charges, and gives any maximum of the density on a bond between two like atoms of a non-metal or metalloid to those atoms.", "Electrons between the atoms, as in an electride, count as an atom's unless the density has a maximum there.", "The remaining notes are on the crystal's structure and ground state.", "r²SCAN can give a metal moments that are too large, or that the real one lacks, and can choose the wrong order."], "caution": "The crystal's structure or ground state is in some doubt; see the notes after the results.", "structure": {"cell": {"a": 4.535, "b": 5.306, "c": 11.237}, "sites": [["Ba", "1a", 0, 0, 0], ["Ba", "1b", 0, 0.5, 0.5033], ["Ba", "1c", 0.5, 0, 0.7075], ["Ba", "1d", 0.5, 0.5, 0.2039], ["Zn", "1a", 0, 0, 0.3096], ["Zn", "1b", 0, 0.5, 0.8129], ["Zn", "1c", 0.5, 0, 0.3969], ["Si", "1d", 0.5, 0.5, 0.9028]], "relaxed_in": "r²SCAN", "starting_structure": "a calculated one from the Alexandria database"}, "values": {"mean_charges_e": {"Ba": 1.01, "Zn": -0.89, "Si": -1.35}, "charges_of_unlike_sites_e": {"Ba1": 1.07, "Ba2": 0.97, "Ba3": 0.98, "Ba4": 1.01, "Zn1": -0.98, "Zn2": -0.73, "Zn3": -0.97}, "mean_basin_volumes_Å3": {"Ba": 34.3, "Zn": 32.1, "Si": 37.1}}, "ground_state": {"method": "r²SCAN", "program": "our DFT code", "energy_above_hull_meV_per_atom": 52, "magnetic_order": "ferromagnetic", "kind_of_order_is_decided_in_this_method": false}, "notes_on_the_results": {"notes": ["The remaining notes are on the crystal's structure and ground state.", "The magnetic order is undecided, since no order with opposed spins was tried."]}, "run_times": {"this_property": ["Our DFT code, r²SCAN single point with Bader charges (8 atoms, 336 k-points, spin-polarised): 58 s on 16 vCPUs (AMD EPYC)."]}}